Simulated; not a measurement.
{"formula": "Y4PtSeS2", "space_group": "P2/m", "property": "electric field gradients and quadrupole couplings", "method": {"name": "r²SCAN", "program": "dft", "known_error": "In our tests on 74 crystals, 83 quadrupole couplings of various elements lay typically 10% from the measured ones, and within 25% four times in five, though small ones can be far off."}, "notes": ["The gradients are for atoms at rest. Vzz is the tensor's principal value of largest size. A coupling is the size of eQVzz/h, for the isotope's tabulated quadrupole moment Q (Stone, IAEA, INDC(NDS)-0833, 2021). A site's number counts its element's sites in the structure's order.", "Spin–orbit coupling is left out, which can move the gradients at and beside Pt. In our tests it moved some heavy elements' by next to nothing, and Bi's in Bi₂Se₃ by over half."], "caution": "Some of these results are doubtful; see the notes after them.", "structure": {"cell": {"a": 7.011, "b": 3.944, "c": 7.003, "beta": 109.12}, "sites": [["Y", "2m", 0.2399, 0, 0.7412], ["Y", "2n", 0.2393, 0.5, 0.2468], ["Pt", "1a", 0, 0, 0], ["Se", "1e", 0.5, 0.5, 0], ["S", "1f", 0, 0.5, 0.5], ["S", "1g", 0.5, 0, 0.5]], "relaxed_in": "r²SCAN", "starting_structure": "a calculated one from the Alexandria database"}, "values": {"sites": {"Y1": {"Vzz_1e21_V_per_m2": -3.88, "asymmetry": 0.32}, "Y2": {"Vzz_1e21_V_per_m2": 2.16, "asymmetry": 0.18}, "Pt": {"Vzz_1e21_V_per_m2": null}, "Se": {"Vzz_1e21_V_per_m2": 3.73, "asymmetry": 0.52}, "S1": {"Vzz_1e21_V_per_m2": -1.66, "asymmetry": 0.88, "Vzz_axis": "along c", "isotope": "33S", "quadrupole_coupling_size_MHz": 2.79, "highest_NQR_line_MHz": 1.56}, "S2": {"Vzz_1e21_V_per_m2": -1.18, "asymmetry": 0.64, "Vzz_axis": "at 76° to its shortest bond (to Y)", "isotope": "33S", "quadrupole_coupling_size_MHz": 1.98, "highest_NQR_line_MHz": 1.05}}}, "ground_state": {"method": "r²SCAN", "program": "dft", "energy_above_hull_meV_per_atom": 35, "magnetic_order": "none"}, "notes_on_the_results": {"notes": ["In 10²¹ V/m², Vzz comes out as −22.7 (asymmetry 0.73) at Pt. That isn't given as a value, since it's what is left of large parts that cancel, on which our codes have disagreed.", "By Löwdin's projections, S1's p orbital along the axis of Vzz holds 1.59 electrons, and the two across it 1.58 each on average; S2's p orbital along the axis of Vzz holds 1.60 electrons, and the two across it 1.59 each on average. These counts move charge from anions to cations, so they compare only between sites with like neighbours, and to about 0.03 electron. In our tests an imbalance of under 0.2 electron followed the gradient poorly.", "At Y1, Y2 and Se, a coarser mesh of k-points may change the gradient by up to a quarter, or by 0.04 × 10²¹ V/m² where it is small.", "Where the asymmetry is near 1, Vzz's sign and axis say little."]}, "run_times": {"this_property": ["r²SCAN single point with electric field gradients, 2 runs (8 atoms): 16 s (1,008 k-points) and 29 s (2,200 k-points) on 16 vCPUs (AMD EPYC).", "r²SCAN single point (8 atoms, 480 k-points): 14 s on 16 vCPUs (AMD EPYC).", "Together these used 16 vCPU-minutes."]}}